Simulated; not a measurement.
{"formula": "C15H10F6S2", "space_group": "P-1", "property": "electric field gradients and quadrupole couplings", "method": {"name": "r²SCAN+rVV10", "program": "dft", "known_error": "In our tests on 74 crystals, 83 quadrupole couplings of various elements lay typically 10% from the measured ones, and within 25% four times in five, though small ones can be far off."}, "notes": ["The gradients are for atoms at rest. Vzz is the tensor's principal value of largest size. A coupling is the size of eQVzz/h, for the isotope's tabulated quadrupole moment Q (Stone, IAEA, INDC(NDS)-0833, 2021). A site's number counts its element's sites in the structure's order.", "Our tests had no ²H. Where water or a CH₃, NH₃ or NH₄ group turns, a measured coupling is an average, and can be far smaller.", "The remaining notes are on the crystal's structure and ground state.", "In a crystal of molecules, the gap in r²SCAN+rVV10 was typically 35 to 45% narrower than by G₀W₀ in our tests."], "caution": "Some of these results are doubtful; see the notes after them.", "values": {"sites": {"C1": {"Vzz_1e21_V_per_m2": -2.29, "asymmetry": 0.21}, "C2": {"Vzz_1e21_V_per_m2": 1.22, "asymmetry": 0.18}, "C3": {"Vzz_1e21_V_per_m2": -2.13, "asymmetry": 0.1}, "C4": {"Vzz_1e21_V_per_m2": 1.91, "asymmetry": 0.35}, "C5": {"Vzz_1e21_V_per_m2": -0.97, "asymmetry": 0.79}, "C6": {"Vzz_1e21_V_per_m2": 1.25, "asymmetry": 0.2}, "C7": {"Vzz_1e21_V_per_m2": -4.6, "asymmetry": 0.74}, "C8": {"Vzz_1e21_V_per_m2": -2.14, "asymmetry": 0.1}, "C9": {"Vzz_1e21_V_per_m2": -4.69, "asymmetry": 0.72}, "C10": {"Vzz_1e21_V_per_m2": -2.25, "asymmetry": 0.28}, "C11": {"Vzz_1e21_V_per_m2": -0.94, "asymmetry": 0.83}, "C12": {"Vzz_1e21_V_per_m2": 2.08, "asymmetry": 0.71}, "C13": {"Vzz_1e21_V_per_m2": 1.95, "asymmetry": 0.37}, "C14": {"Vzz_1e21_V_per_m2": -4.58, "asymmetry": 0.72}, "C15": {"Vzz_1e21_V_per_m2": 2.21, "asymmetry": 0.7}, "H1": {"Vzz_1e21_V_per_m2": 2.82, "asymmetry": 0.04, "isotope": "2H", "quadrupole_coupling_size_MHz": 0.195, "highest_NQR_line_MHz": 0.148}, "H2": {"Vzz_1e21_V_per_m2": 2.77, "asymmetry": 0.03, "isotope": "2H", "quadrupole_coupling_size_MHz": 0.191, "highest_NQR_line_MHz": 0.145}, "H3": {"Vzz_1e21_V_per_m2": 3.02, "asymmetry": 0.08, "isotope": "2H", "quadrupole_coupling_size_MHz": 0.208, "highest_NQR_line_MHz": 0.161}, "H4": {"Vzz_1e21_V_per_m2": 2.76, "asymmetry": 0.03, "isotope": "2H", "quadrupole_coupling_size_MHz": 0.191, "highest_NQR_line_MHz": 0.145}, "H5": {"Vzz_1e21_V_per_m2": 2.83, "asymmetry": 0.04, "isotope": "2H", "quadrupole_coupling_size_MHz": 0.196, "highest_NQR_line_MHz": 0.149}, "H6": {"Vzz_1e21_V_per_m2": 2.96, "asymmetry": 0.07, "isotope": "2H", "quadrupole_coupling_size_MHz": 0.204, "highest_NQR_line_MHz": 0.157}, "H7": {"Vzz_1e21_V_per_m2": 2.81, "asymmetry": 0.04, "isotope": "2H", "quadrupole_coupling_size_MHz": 0.194, "highest_NQR_line_MHz": 0.148}, "H8": {"Vzz_1e21_V_per_m2": 2.82, "asymmetry": 0.04, "isotope": "2H", "quadrupole_coupling_size_MHz": 0.195, "highest_NQR_line_MHz": 0.148}, "H9": {"Vzz_1e21_V_per_m2": 3.0, "asymmetry": 0.08, "isotope": "2H", "quadrupole_coupling_size_MHz": 0.207, "highest_NQR_line_MHz": 0.159}, "H10": {"Vzz_1e21_V_per_m2": 2.94, "asymmetry": 0.07, "isotope": "2H", "quadrupole_coupling_size_MHz": 0.203, "highest_NQR_line_MHz": 0.156}, "S1": {"Vzz_1e21_V_per_m2": 15.8, "asymmetry": 0.45, "Vzz_axis": "at 45° to its shortest bond (to C)", "isotope": "33S", "quadrupole_coupling_size_MHz": 26.5, "highest_NQR_line_MHz": 13.7}, "S2": {"Vzz_1e21_V_per_m2": 15.8, "asymmetry": 0.45, "Vzz_axis": "at 42° to its shortest bond (to C)", "isotope": "33S", "quadrupole_coupling_size_MHz": 26.6, "highest_NQR_line_MHz": 13.7}, "F1": {"Vzz_1e21_V_per_m2": 28.4, "asymmetry": 0.12}, "F2": {"Vzz_1e21_V_per_m2": 28.2, "asymmetry": 0.07}, "F3": {"Vzz_1e21_V_per_m2": 27.8, "asymmetry": 0.06}, "F4": {"Vzz_1e21_V_per_m2": 27.9, "asymmetry": 0.09}, "F5": {"Vzz_1e21_V_per_m2": 27.8, "asymmetry": 0.05}, "F6": {"Vzz_1e21_V_per_m2": 27.8, "asymmetry": 0.09}}}, "structure": {"cell": {"a": 8.511, "b": 9.53, "c": 10.506, "alpha": 77.53, "beta": 66.24, "gamma": 66.58}, "sites": [["C", "2i", 0.0214, 0.125, 0.1985], ["C", "2i", 0.0594, 0.76, 0.4619], ["C", "2i", 0.0796, 0.886, 0.3521], ["C", "2i", 0.2032, 0.0502, 0.1749], ["C", "2i", 0.2383, 0.9117, 0.2612], ["C", "2i", 0.2674, 0.7102, 0.0502], ["C", "2i", 0.2628, 0.2747, 0.7647], ["C", "2i", 0.3103, 0.5763, 0.1495], ["C", "2i", 0.3231, 0.4138, 0.7442], ["C", "2i", 0.3477, 0.3215, 0.2818], ["C", "2i", 0.4097, 0.5478, 0.2351], ["C", "2i", 0.4211, 0.8064, 0.2521], ["C", "2i", 0.4323, 0.4002, 0.3089], ["C", "2i", 0.443, 0.135, 0.741], ["C", "2i", 0.4895, 0.6515, 0.2469], ["H", "2i", -0.0577, 0.8027, 0.5556], ["H", "2i", -0.0416, 0.3312, 0.5727], ["H", "2i", 0.0426, 0.7701, 0.8528], ["H", "2i", 0.1339, 0.7967, 0.0976], ["H", "2i", 0.181, 0.7089, 0.4905], ["H", "2i", 0.3091, 0.0889, 0.0956], ["H", "2i", 0.3699, 0.7648, 0.0155], ["H", "2i", 0.2673, 0.6745, 0.9584], ["H", "2i", 0.3427, 0.209, 0.3237], ["H", "2i", 0.5049, 0.3567, 0.3811], ["S", "2i", 0.1085, 0.9695, 0.6725], ["S", "2i", 0.2437, 0.4235, 0.164], ["F", "2i", 0.1463, 0.265, 0.8966], ["F", "2i", 0.1787, 0.285, 0.6771], ["F", "2i", 0.2013, 0.5159, 0.8417], ["F", "2i", 0.3231, 0.4897, 0.6179], ["F", "2i", 0.4161, 0.0175, 0.837], ["F", "2i", 0.5012, 0.9194, 0.3858]], "relaxed_in": "r²SCAN+rVV10", "starting_structure": "a measured one from the Crystallography Open Database"}, "ground_state": {"method": "r²SCAN+rVV10", "program": "dft", "energy_above_hull_meV_per_atom": 256, "magnetic_order": "none"}, "notes_on_the_results": {"notes": ["By Löwdin's projections, S1's p orbital along the axis of Vzz holds 0.96 electrons, and the two across it 1.50 each on average; S2's p orbital along the axis of Vzz holds 0.96 electrons, and the two across it 1.50 each on average. These counts move charge from anions to cations, so they compare only between sites with like neighbours, and to about 0.03 electron. In our tests such counts followed large changes of a gradient, but not always those of about 10%.", "Where the asymmetry is near 1, Vzz's sign and axis say little.", "The remaining notes are on the crystal's structure and ground state.", "Its volume ends 10% smaller and its cell's c ends 6% shorter than in the measured structure from which it began. The calculation leaves out thermal and zero-point expansion."]}, "run_times": {"this_property": ["r²SCAN+rVV10 single point with electric field gradients (66 atoms, 75 k-points): 34 s on 16 vCPUs (Intel Xeon).", "r²SCAN+rVV10 single point (66 atoms, 75 k-points): 67 s on 16 vCPUs (Intel Xeon).", "Together these used 27 vCPU-minutes."]}}